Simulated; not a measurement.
{"title": "P₂(g) → P₂*, on GaP(110)", "sort": "adsorption of a growth species", "process": "epitaxy on GaP from the vapour, or its doping, pretreatment or contamination", "equation": "P₂(g) → P₂*", "surface": "GaP(110): unreconstructed, and the face of cleavage rather than the usual one of growth. It is clean. In the equation, * marks a group on the surface.", "molecules": ["diphosphorus"], "series": [{"series": "adsorption of a growth species, as the reaction changes (crystal: GaP; face: (110); cover: none)", "what_changes": "the reaction", "here": "P₂(g) → P₂*"}, {"series": "adsorption of a growth species, as the crystal changes (reaction: P₂(g) → P₂*; face: (110); cover: none)", "what_changes": "the crystal", "here": "GaP"}, {"series": "adsorption of a growth species, as the face changes (reaction: P₂(g) → P₂*; crystal: GaP; cover: none)", "what_changes": "the face", "here": "(110)"}], "method": {"slab": "The slab has 5 atomic layers, and was built at the bulk's r²SCAN+rVV10 lattice constants. Its lowest layer is held, as is the underside's ending of H. The top's reconstruction and cover were chosen, and weren't tested against others. For this record DFT relaxed all but the 24 held atoms of the slab's 72 (Ga₃₀P₃₀H₁₂), in a periodic cell of 11.53 by 10.87 Å at 90° (1.25 nm²) that is 25 Å high. Any DFT that went into making the slab beforehand, as for its lattice constants, was done in our DFT code, another plane-wave PAW code.", "dft": "Plane-wave PAW DFT in VASP 6.6.1, with a cutoff of 500 eV, a 2×2 mesh of k-points shifted from Γ by 0.5 and 0.5 of a step, Gaussian smearing of 0.02 eV and a dipole correction. Each gas is one molecule in a box, at the same cutoff. The PAW datasets are VASP's Ga_d, H_GW and P_h, whose projectors are applied in real space on slabs. Structures were converged on r²SCAN+rVV10's own forces, to 0.03 eV/Å unless a doubt says otherwise, by our optimiser, in which a learned potential only chooses the next point. Each energy is then a single point from a fresh start, with its total moment held at a whole number. Where a closed shell on a slab had orbitals that polarise easily, or a narrow gap, a start with opposed moments was tried too, and a triplet if that won, if the gap was narrow or, in r²SCAN+rVV10, if one atom had filled and empty levels close together. A molecule with a small gap was tried at other total moments. Other methods began from r²SCAN+rVV10's moments, and on a slab kept an open shell's total. The lowest state is given, and that search can miss a lower one. The values in HSE06-D3(BJ), rev-vdW-DF2 and RPBE are such single points on r²SCAN+rVV10's structures, and not those methods' own minima or saddles. RPBE has no dispersion term, so can put a state that dispersion binds, as it does a large adsorbed molecule, far too high. The values on a finer k-mesh are single points on the same structures. Short launches in RPBE start each run, seed its spins, and print the charges of r²SCAN+rVV10's orbitals, which they then hold still. Their energies and forces, of which VASP can warn, aren't used.", "search": "Where a state's sites or forms were searched, that was done with the potential PET-MAD (PET-MAD-S 1.6, learned from r²SCAN without spin), with D3(BJ) added. DFT relaxed the lowest few, and its lowest is given, passing over any that were seen to have split or swapped atoms. A lower form may exist. The potential also began with the molecule inside the surface's bonds, and from the forms that like molecules took on like faces."}, "known_errors": ["This sort of step hasn't been checked against measurements. Where 17 of our saddles' energies from the gas were set against experiments, mostly for small molecules on silicon and metals, r²SCAN+rVV10 was off by 0.38 eV on average (70% of their mean size), and too low in 16. On the same structures the error was 0.30 eV (55%) in rev-vdW-DF2, 0.28 eV (51%) in RPBE. These checks, and any counts of repeated searches, are from calculations in our DFT code, another code. On our DFT code's structures for 81 cases, VASP's barriers and energies differed from that code's by a mean 0.016 eV in r²SCAN+rVV10 (1.4% of their mean size), by 0.009 eV or less in HSE06-D3(BJ) and RPBE (under 1%), and by 0.031 eV in rev-vdW-DF2 (3%). In the 38 quickest of 64 cases that were repeated whole, r²SCAN+rVV10's values differed by a median 0.013 eV (1%). But three of those searches ended with another path or site, and had values up to fourfold, or 1.5 eV, apart.", "In our DFT code, a finer k-mesh moved barriers and reaction energies by under 0.01 eV on average (under 1%), and by 0.17 eV at most.", "Energies are electronic ones, extrapolated to no smearing, with no zero-point, thermal or entropy terms and no spin–orbit coupling. They hold for this slab and coverage, and the slab's size wasn't varied for this case."], "doubts": ["Some of these results are doubtful; see the notes after them."], "values": [{"quantity": "adsorption energy", "definition": "The energy with the molecule in the lowest place that was found, less that of the surface and the molecule apart, so it's negative where it binds. No path from the gas was calculated.", "eV": {"r²SCAN+rVV10": -1.31, "HSE06-D3(BJ)": -1.59, "rev-vdW-DF2": -1.31, "RPBE": -0.59, "r²SCAN+rVV10 on a finer k-mesh": -1.31}, "agreement": "The slab's 3 methods with dispersion agree on the sign, and span 0.28 eV, or 21% of r²SCAN+rVV10's value. RPBE, without dispersion, has the same sign as r²SCAN+rVV10."}], "notes": ["HSE06-D3(BJ)'s exact exchange is on VASP's coarser grid (PRECFOCK = Fast). "], "states": {"about": "All of these are r²SCAN+rVV10's, unless a key names another method. An atom's number is its place in the cell, and a bonded neighbour is any atom within about 1.3 times the sum of the covalent radii, which at a saddle can be a mere contact. A slab's gap and edges are those of the whole thin slab at its k-points, surface states and underside included, so they aren't the material's own. Those points omit Γ, so they can overstate even the slab's gap, and serve only to compare states. Where a molecule has no bound empty level, its LUMO is a state of its box. The dipole is the whole cell's, and is positive where its positive end is on top. Bader's charges are left out where their basins were doubtful, and on a slab with covalent bonds between like atoms, where their signs can mislead. Hirshfeld's are on another scale, and are usually several times smaller. ", "each": [{"state": "the surface", "formula": "Ga₃₀P₃₀H₁₂", "forms_relaxed_by_dft": 1, "gap_eV": {"r²SCAN+rVV10": 1.88, "HSE06-D3(BJ)": 2.34}, "band_edges_from_the_vacuum_eV": {"r²SCAN+rVV10": {"highest_filled": -5.79, "lowest_empty": -3.92}, "HSE06-D3(BJ)": {"highest_filled": -6.03, "lowest_empty": -3.69}}, "dipole_e_Å": -0.24}, {"state": "P₂ in the gas", "formula": "P₂", "bonded_neighbours_Å": {"P1": "P2 1.89", "P2": "P1 1.89"}, "hirshfeld_charges_e": {"P1": 0.0, "P2": 0.0}, "homo_lumo_gap_eV": {"r²SCAN+rVV10": 4.05, "HSE06-D3(BJ)": 4.72}}, {"state": "P₂ on the surface", "formula": "Ga₃₀P₃₂H₁₂", "forms_relaxed_by_dft": 11, "bonded_neighbours_Å": {"P73": "P74 2.16, P2 2.21, Ga14 2.41", "P74": "P73 2.16, P3 2.38, Ga11 2.54"}, "hirshfeld_charges_e": {"P73": -0.06, "P74": -0.04}, "gap_eV": {"r²SCAN+rVV10": 1.62, "HSE06-D3(BJ)": 2.09}, "band_edges_from_the_vacuum_eV": {"r²SCAN+rVV10": {"highest_filled": -5.76, "lowest_empty": -4.14}, "HSE06-D3(BJ)": {"highest_filled": -5.99, "lowest_empty": -3.9}}, "dipole_e_Å": -0.3, "positions_Å": "P2 3.81 2.18 16.14; P3 7.36 1.09 14.94; Ga11 5.91 -2.64 14.87; Ga14 3.95 -0.20 13.05; P73 4.14 0.11 15.43; P74 6.07 -0.48 16.19"}]}, "notes_on_the_results": {"doubts": ["With the molecule on it, the slab's own P2–Ga14 parted, so the adsorption energy includes that opening."]}, "run_times": ["relaxations with the learned potential PET-MAD and D3(BJ), 2 runs (74 atoms): 68 to 81 s each on 8 vCPUs (Intel Xeon).", "r²SCAN+rVV10 relaxation in VASP, with the learned potential PET-MAD choosing the steps, 12 runs (72 to 74 atoms): 627 to 2,358 s each on 32 vCPUs (AMD EPYC, Intel Xeon).", "r²SCAN+rVV10 single point in VASP, after a rough start in RPBE, 14 runs (72 to 74 atoms): 291 to 1,407 s each on 32 vCPUs (AMD EPYC, Intel Xeon).", "rev-vdW-DF2 single point in VASP, after a rough start in RPBE, 2 runs (72 to 74 atoms): 220 to 280 s each on 32 vCPUs (AMD EPYC, Intel Xeon).", "RPBE single point in VASP, after a rough start in RPBE, 2 runs (72 to 74 atoms): 159 to 184 s each on 32 vCPUs (AMD EPYC).", "HSE06-D3(BJ) single point in VASP, after a rough start in RPBE, 2 runs (72 to 74 atoms): 1,335 to 2,177 s each on 32 vCPUs (AMD EPYC, Intel Xeon).", "r²SCAN+rVV10 relaxation of a molecule in VASP, with the learned potential PET-MAD choosing the steps (2 atoms): 92 s on 8 vCPUs (AMD EPYC).", "r²SCAN+rVV10 single point of a molecule in VASP, after a rough start in RPBE, 2 runs (2 atoms): 39 to 86 s each on 8 vCPUs (AMD EPYC, Intel Xeon).", "rev-vdW-DF2 single point of a molecule in VASP, after a rough start in RPBE (2 atoms): 79 s on 8 vCPUs (AMD EPYC).", "RPBE single point of a molecule in VASP, after a rough start in RPBE (2 atoms): 42 s on 8 vCPUs (AMD EPYC).", "HSE06-D3(BJ) single point of a molecule in VASP, after a rough start in RPBE (2 atoms): 26 s on 8 vCPUs (AMD EPYC)."]}